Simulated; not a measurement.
{"formula": "BaMnNpO5", "space_group": "C2/c", "property": "a calculation that gave no result", "of": {"calculation": "a fit to the energies of spin orders", "settings": {"transition": "Curie"}}, "method": {"name": "a fit to the energies of spin orders, for the crystal as relaxed in r²SCAN+U (U = 1.7 eV on Mn and 1 eV on Np)", "program": "The DFT code for the ground state"}, "notes": ["The remaining notes are on the crystal's structure and ground state.", "The ground state's moments on neptunium are the spins alone, without the orbital moments that spin–orbit coupling brings. The real moments on neptunium, and their order, may be quite different, or they may vanish.", "In our tests on oxides, the gap in r²SCAN with a U missed measured ones by 0.5 eV on average, and was about as often too wide as too narrow.", "With spin–orbit coupling a gap in r²SCAN+U is usually too narrow, so it needn't be nearer the real one than the gap without.", "r²SCAN+U can choose the wrong magnetic order, or give one to a crystal that really has none."], "caution": "The crystal's structure or ground state is in some doubt; see the notes after the results.", "structure": {"cell": {"a": 7.332, "b": 9.916, "c": 8.077, "beta": 114.51}, "sites": [["Ba", "4e", 0, 0.3289, 0.25], ["Mn", "4e", 0, 0.6906, 0.25], ["Np", "4a", 0, 0, 0], ["O", "4e", 0, 0.063, 0.25], ["O", "8f", 0.0899, 0.195, 0.5903], ["O", "8f", 0.208, 0.4441, 0.9066]], "relaxed_in": "r²SCAN+U (U = 1.7 eV on Mn and 1 eV on Np)", "starting_structure": "a calculated one from the Alexandria database"}, "ground_state": {"method": "r²SCAN+U", "program": "dft", "energy_above_hull_meV_per_atom": 85, "magnetic_order": "ferromagnetic"}, "notes_on_the_results": {"notes": ["The calculation in r²SCAN+U (U = 1.7 eV on Mn and 1 eV on Np) gave no ordering temperature. The couplings were to be fitted to the energies of collinear orders. 14 runs were made, in cells of up to 32 atoms, of which 4 are left out, for moments that changed their sizes or directions. The k-meshes have 20 to 45 points. That leaves too few to fix the couplings, so there are no values. Spins that turn over or change size with their order don't follow a Heisenberg model.", "The remaining notes are on the crystal's structure and ground state.", "The gap depends on the magnetic order: on the k-points of the final runs in r²SCAN+U, an order with opposed spins at +10.1 meV per Mn or Np atom has a gap about 0.5 eV wider than the given order's."]}, "run_times": {"this_calculation": ["r²SCAN+U single point, 3 runs (16 atoms, 45 k-points, spin-polarised): 46 to 82 s each on 4 vCPUs (Intel Xeon), summing to 3.0 min.", "r²SCAN+U single point, 11 runs (spin-polarised): from 29 s (16 atoms, 45 k-points) to 97 s (32 atoms, 24 k-points) on 16 vCPUs, summing to 9.7 min.", "Together these used 2.8 vCPU-hours."]}}